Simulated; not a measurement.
{"material": "amorphous Si₈₁Mg₁₉ oxide", "family": "silicate glasses and oxynitrides", "design": {"base": "Si", "second": "Mg", "second_percent": 19, "third": null, "third_percent": 0, "fourth": null, "fourth_percent": 0, "nitrogen": 0}, "nominal_atomic_percent": {"Mg": 6.76, "O": 64.41, "Si": 28.83}, "method": "One cell of this glass, which learned potentials quenched from the melt and DFT then relaxed. One cell's values scatter about the glass's. Springs kept the hot anions from pairing. So fast a quench leaves more disorder than a real glass has, and the composition may really crystallise or unmix. VASP then calculated the cells in r²SCAN+rVV10 at one k-point, without spin. A cell counts as relaxed if no force is over 0.15 eV/Å. A learned potential proposes how the ions follow a strain or a field, and directions in which it slides are pinned. That can leave one cell's modulus a fifth too high. The moduli are Voigt's averages, an upper bound. Neighbours are counted within 1.32 times the cation's usual distance to its three nearest anions, and their means are over the cations. The mean bond length averages each kind of bond's median. The formation energy is from the elements' crystals and molecules, whose runs had their own cutoff and k-meshes, with no correction. The electrons' responses are plain r²SCAN's. The spectrum is of independent electrons on a finer mesh, with the empty bands raised by HSE06's shift. Tauc's line is fitted where α is 30,000 to 200,000 per cm, and no gap is given where it ends well below the cells' lowest transitions. The index is at 633 nm, from ε∞ in a finite field, with that spectrum's dispersion.", "check_against_measurements": {"summary": "Against measurements on dense films and bulk glasses of oxides and oxynitrides, this method's mean error, and its root-mean-square error in a change, were: density 1% low and 5% (45 cases); Young's modulus 18% low and 21% (29 cases); index 1% high and 3% (34 cases); dielectric constant κ 3% low and 37% (76 cases); Tauc gap 13% low and 23% (31 cases, and 1 with no value). Over amorphous materials of all sorts, they were 1% high and 2% for 50 bond lengths, and 1% high and 13% for 53 coordination numbers. No formation energy or thermal conductivity was compared.", "properties": {"density": {"bar": "met", "least_change_taken_as_resolved": "12%"}, "Young's modulus": {"bar": "missed, with an error in a change of 21% (23% among films), against a bar of 11% and 64% for predicting no change", "least_change_taken_as_resolved": "26%"}, "refractive index": {"bar": "missed, with an error in a change of 4.1% among films, against a bar of 3.5% and 19% for predicting no change", "least_change_taken_as_resolved": "7%"}, "dielectric constant κ": {"bar": "missed, with an error in a change of 37% (45% among films), against a bar of 15% and 90% for predicting no change", "least_change_taken_as_resolved": "57%"}, "Tauc gap": {"bar": "missed, with an error in a change of 23%, against a bar of 9% and 39% for predicting no change", "least_change_taken_as_resolved": "26%"}, "mean bond length": {"bar": "missed, with an error in a change of 2.7% among films, against a bar of 2% and 22% for predicting no change", "least_change_taken_as_resolved": "4%"}, "mean coordination number": {"bar": "missed, with an error in a change of 13% (15% among films), against a bar of 10% and 69% for predicting no change", "least_change_taken_as_resolved": "17%"}}}, "atoms_in_the_cell": {"Mg": 7, "O": 65, "Si": 29}, "density_g_per_cm3": 2.301, "youngs_modulus_gpa": 64.888, "mean_coordination": 4.0, "mean_bond_length_angstrom": 1.694, "formation_energy_ev_per_atom": -2.935, "bulk_modulus_gpa": 40.03, "shear_modulus_gpa": 26.381, "failures": [], "structure_from_the_learned_potential": {"cubic_cell_side_angstrom": 11.349, "positions_angstrom": {"Mg": [[6.848, 6.831, 7.351], [6.721, 9.633, 0.773], [9.142, 6.144, 3.692], [5.589, 0.524, 10.642], [5.548, 7.191, 10.037], [3.266, 3.726, 6.843], [10.197, 9.033, 2.03]], "O": [[9.663, 4.347, 7.617], [5.781, 0.043, 1.163], [5.075, 10.2, 5.848], [7.799, 1.18, 2.278], [9.617, 10.094, 8.12], [8.877, 0.007, 5.877], [5.606, 3.724, 10.576], [6.567, 10.199, 10.332], [6.086, 7.208, 5.691], [6.763, 8.181, 8.73], [10.736, 7.199, 2.668], [4.421, 6.445, 3.768], [8.995, 5.878, 5.572], [5.966, 5.727, 8.722], [10.17, 10.322, 3.915], [2.103, 2.436, 6.166], [10.143, 5.247, 11.013], [10.978, 10.204, 0.787], [2.658, 10.053, 6.996], [6.282, 7.59, 0.591], [3.579, 4.09, 3.288], [8.259, 8.699, 1.726], [0.28, 2.19, 8.037], [8.583, 3.465, 1.049], [0.943, 9.431, 5.11], [2.699, 5.169, 5.461], [9.526, 8.788, 5.881], [1.848, 6.226, 3.295], [0.209, 5.86, 6.463], [8.88, 1.521, 7.78], [7.216, 10.618, 7.696], [10.114, 1.335, 1.134], [5.556, 2.45, 2.472], [7.414, 3.555, 8.515], [4.11, 0.805, 7.378], [0.79, 5.208, 1.223], [7.498, 9.698, 4.468], [0.222, 0.507, 5.867], [10.87, 4.875, 3.541], [2.442, 5.452, 7.874], [3.638, 7.025, 9.833], [5.318, 8.842, 3.638], [4.822, 9.882, 8.448], [3.962, 1.803, 9.939], [0.81, 2.624, 3.134], [0.0, 0.806, 10.242], [1.14, 5.997, 10.078], [3.169, 1.551, 2.843], [3.136, 4.387, 10.001], [10.981, 3.007, 5.521], [5.81, 0.184, 3.769], [9.629, 7.129, 7.795], [1.164, 0.01, 3.433], [7.011, 6.872, 3.225], [7.63, 5.179, 10.556], [0.358, 8.725, 7.552], [4.766, 3.274, 7.835], [0.67, 3.41, 10.516], [6.206, 1.234, 9.016], [8.46, 6.006, 1.514], [9.534, 2.692, 3.363], [9.704, 2.838, 9.722], [3.621, 3.163, 0.847], [2.294, 7.567, 6.266], [1.315, 0.965, 1.068]], "Si": [[8.912, 3.06, 8.333], [4.049, 3.277, 10.653], [4.177, 10.574, 7.144], [5.903, 10.1, 4.483], [7.433, 7.294, 1.67], [0.29, 10.815, 4.633], [10.09, 8.683, 7.42], [6.207, 0.96, 2.415], [11.236, 2.288, 9.618], [1.577, 8.988, 6.525], [8.955, 10.026, 5.01], [6.568, 4.486, 9.506], [11.258, 0.367, 0.464], [0.373, 4.934, 11.021], [0.412, 5.95, 2.609], [3.154, 5.504, 3.903], [4.87, 1.808, 8.415], [1.796, 6.073, 6.526], [8.726, 4.894, 0.317], [2.669, 5.848, 9.501], [5.71, 7.329, 4.179], [6.419, 9.739, 8.803], [1.603, 1.308, 2.601], [3.996, 2.847, 2.369], [10.92, 3.268, 3.94], [9.945, 5.754, 6.835], [9.014, 2.167, 1.919], [8.653, 11.304, 7.484], [0.621, 2.027, 6.435]]}}, "structure_relaxed_by_dft": {"cubic_cell_side_angstrom": 11.347, "positions_angstrom": {"Mg": [[6.807, 6.829, 7.348], [6.703, 9.632, 0.79], [9.126, 6.149, 3.693], [5.532, 0.5, 10.653], [5.55, 7.194, 10.037], [3.263, 3.723, 6.839], [10.19, 9.027, 2.018]], "O": [[9.671, 4.353, 7.622], [5.743, 0.039, 1.181], [5.082, 10.192, 5.846], [7.807, 1.164, 2.219], [9.615, 10.1, 8.122], [8.858, 0.004, 5.874], [5.595, 3.717, 10.568], [6.547, 10.189, 10.345], [6.07, 7.227, 5.684], [6.773, 8.177, 8.727], [10.72, 7.196, 2.67], [4.41, 6.455, 3.76], [8.995, 5.883, 5.572], [5.949, 5.725, 8.718], [10.166, 10.315, 3.914], [2.115, 2.417, 6.163], [10.132, 5.249, 11.0], [10.963, 10.209, 0.784], [2.662, 10.059, 6.997], [6.265, 7.585, 0.59], [3.589, 4.091, 3.292], [8.248, 8.699, 1.725], [0.277, 2.203, 8.027], [8.589, 3.467, 1.048], [0.95, 9.429, 5.104], [2.702, 5.167, 5.462], [9.544, 8.789, 5.89], [1.836, 6.214, 3.3], [0.214, 5.86, 6.458], [8.889, 1.53, 7.765], [7.212, 10.629, 7.712], [10.155, 1.365, 1.122], [5.572, 2.456, 2.486], [7.413, 3.553, 8.508], [4.135, 0.808, 7.371], [0.778, 5.202, 1.224], [7.503, 9.663, 4.478], [0.21, 0.498, 5.876], [10.855, 4.866, 3.534], [2.442, 5.439, 7.877], [3.642, 7.027, 9.821], [5.319, 8.854, 3.617], [4.823, 9.877, 8.448], [3.939, 1.803, 9.932], [0.819, 2.632, 3.11], [0.016, 0.804, 10.226], [1.136, 6.0, 10.073], [3.182, 1.544, 2.852], [3.124, 4.392, 10.019], [10.993, 3.005, 5.509], [5.866, 0.193, 3.786], [9.644, 7.13, 7.807], [1.148, 0.026, 3.434], [7.001, 6.873, 3.222], [7.613, 5.17, 10.55], [0.368, 8.738, 7.555], [4.762, 3.282, 7.849], [0.668, 3.413, 10.511], [6.199, 1.236, 9.046], [8.449, 6.004, 1.511], [9.535, 2.663, 3.361], [9.698, 2.826, 9.722], [3.628, 3.152, 0.856], [2.303, 7.566, 6.278], [1.348, 0.946, 1.056]], "Si": [[8.915, 3.066, 8.328], [4.037, 3.275, 10.656], [4.184, 10.573, 7.14], [5.916, 10.095, 4.484], [7.422, 7.292, 1.665], [0.285, 10.811, 4.632], [10.097, 8.684, 7.433], [6.217, 0.962, 2.415], [11.237, 2.288, 9.61], [1.584, 8.991, 6.522], [8.957, 10.016, 5.013], [6.555, 4.479, 9.494], [11.276, 0.367, 0.453], [0.365, 4.937, 11.015], [0.398, 5.946, 2.611], [3.15, 5.502, 3.902], [4.87, 1.811, 8.424], [1.8, 6.071, 6.529], [8.716, 4.896, 0.312], [2.667, 5.849, 9.499], [5.7, 7.338, 4.169], [6.42, 9.734, 8.81], [1.614, 1.307, 2.593], [4.008, 2.844, 2.379], [10.92, 3.259, 3.927], [9.947, 5.762, 6.838], [9.027, 2.162, 1.903], [8.649, 11.31, 7.483], [0.626, 2.02, 6.428]]}}, "run_times": ["melt and quench on the learned potential PET-MAD-S 1.6 (with VASP's single points, to correct its pressure), 6 runs (99 to 101 atoms): 4,911 to 7,705 s each on 4 vCPUs (AMD EPYC).", "r²SCAN+rVV10 relaxation in VASP, 6 runs (99 to 101 atoms): 241 to 731 s each on 16 vCPUs (AMD EPYC, Intel Xeon).", "r²SCAN response to a field in VASP, 4 runs (99 to 101 atoms): 830 to 1,248 s each on 16 vCPUs (AMD EPYC).", "r²SCAN+rVV10 force constants in VASP, 4 runs (99 to 101 atoms): 425 to 629 s each on 16 vCPUs (AMD EPYC).", "r²SCAN+rVV10 elastic constants in VASP, 6 runs (99 to 101 atoms): 661 to 1,110 s each on 16 vCPUs (AMD EPYC, Intel Xeon).", "HSE06 levels in VASP, 4 runs (99 to 101 atoms): 116 to 220 s each on 16 vCPUs (AMD EPYC, Intel Xeon).", "r²SCAN optical spectrum in VASP, 4 runs (99 to 101 atoms): 326 to 605 s each on 16 vCPUs (AMD EPYC, Intel Xeon).", "r²SCAN response to a field in VASP (again, by damped steps, as the Born charges had missed their sum rule), 2 runs (101 atoms): 1,341 to 1,586 s each on 16 vCPUs (AMD EPYC)."]}